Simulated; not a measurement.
{"formula": "Cu2Si", "space_group": "I4_1/amd", "property": "relaxed structure and formation energy", "method": {"name": "r²SCAN", "program": "dft", "known_error": "On alloys and other crystals with few anions or none in our tests, it missed measured formation enthalpies by 0.05 eV per atom and volumes by 1.5% on average. Its competing phases and elements may have used any of our builds. Put on one zero, their energies agreed within 0.13 meV per atom in nine of ten, but about one magnetic run in fifty ended in another state."}, "notes": ["A learned potential took the relaxation's first steps, and DFT finished it. No distortion of lower symmetry was looked for, except any that an order of spins or orbitals brings, so the crystal may be unstable against one.", "The hull is built from a list of measured and predicted phases of these elements, in the same method. Most of those were relaxed by a learned potential and then loosely by DFT, which in a few left the potential's cell as it was.", "In our tests the cohesive energies of 22 transition metals missed by 0.4 eV per atom on average, and a compound carries its elements' errors in proportion.", "The states at the Fermi level are averaged over about 0.1 eV.", "A label such as Cu1 counts that element's sites, in the structure's order.", "The formation energy is relative to fcc Cu and diamond Si."], "caution": "Some of these results are doubtful; see the notes after them.", "structure": {"origin_choice": 2, "cell": {"a": 3.619, "c": 21.81}, "sites": [["Cu", "8e", 0, 0.25, 0.1244], ["Cu", "8e", 0, 0.25, 0.7905], ["Si", "8e", 0, 0.25, 0.293]], "relaxed_in": "r²SCAN", "before_relaxation": {"source": "a calculated one from the Alexandria database", "space_group": "I4_1/amd", "origin_choice": 2, "cell": {"a": 3.671, "c": 21.931}, "sites": [["Cu", "8e", 0, 0.25, 0.1245], ["Cu", "8e", 0, 0.25, 0.7906], ["Si", "8e", 0, 0.25, 0.2933]]}}, "values": {"formation_energy_eV_per_atom": 0.038, "energy_above_hull_meV_per_atom": 105, "cohesive_energy_eV_per_atom": 4.11, "band_gap_eV": 0.0, "states_at_fermi_level_per_eV_per_atom": 0.25, "unenhanced_sommerfeld_coefficient_mJ_per_K2_per_mol_of_atoms": 0.59, "density_g_per_cm3": 7.22, "volume_Å3_per_atom": 11.9, "magnetic_order": "none", "dimensions_of_bonding": 3, "is_polar": false, "nearest_neighbours_Å": {"Cu–Cu": 2.53, "Cu–Si": 2.53}, "neighbours": {"Cu1": "4 Si (2 at 2.53 and 2 at 2.55 Å) and 8 Cu (4 at 2.56, 2 at 2.57 and 2 at 2.59 Å) [cuboctahedron]", "Cu2": "6 Cu (2 at 2.53, 2 at 2.57 and 2 at 2.59 Å) and 6 Si (4 at 2.56 and 2 at 2.57 Å) [cuboctahedron]", "Si": "10 Cu at 2.53 to 2.57 Å and 2 Si at 2.61 Å [cuboctahedron]"}, "lowest_mixture_of_other_formulas": [{"formula": "Cu4Si", "space_group": "P2_13", "share_of_atoms": 0.833, "formation_energy_eV_per_atom": -0.081, "structure_is_from": "our own calculations"}, {"formula": "Si", "share_of_atoms": 0.167}], "energy_above_that_mixture_meV_per_atom": 105}, "notes_on_the_results": {"notes": ["Another structure of this formula, one from Alexandria in space group P-62m, lies 8 meV per atom below the crystal. That structure has a formation energy of 0.029 eV per atom and 12.0 Å³ per atom, and is listed with 9 atoms in its primitive cell. On its own mesh of k-points, that structure's gap is zero in r²SCAN.", "No lower state came from starting with parallel spins."]}, "run_times": {"relaxation_and_ground_state": ["The learned potential PET-MAD, first guess at the structure, which DFT may not use (12 atoms): 12 s on 4 vCPUs (Intel Xeon).", "r²SCAN single point, 5 runs (12 atoms): from 13 s (256 k-points, light settings) to 24 s (256 k-points, spin-polarised, light settings) on 4 vCPUs (Intel Xeon), summing to 90 s.", "r²SCAN relaxation, 2 runs (12 atoms, 5 steps): 7 s (256 k-points) and 15 s (675 k-points) on 16 vCPUs (Intel Xeon).", "r²SCAN single point with band energies (12 atoms, 324 k-points, bands at 157 k-points): 10 s on 16 vCPUs (Intel Xeon).", "Together these used 15 vCPU-minutes."]}}